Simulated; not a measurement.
{"formula": "Sr2MnSn2O8", "space_group": "C2/m", "property": "Bader charges", "method": {"name": "r²SCAN+U (U = 1.7 eV on Mn), with Bader's analysis of the density", "program": "our DFT code", "known_error": "In our tests on over 100 crystals, our DFT code's and VASP's mean charges of an element differed by 0.01 e in the median, and by about 0.3 e at most, in perchlorates, where our DFT code's match a calculation with all the electrons."}, "notes": ["Sites are numbered by element in the order of the structure's list, and are given only where an element's atoms differ by 0.05 e or more.", "A Bader charge is not an oxidation state: in a salt it's usually smaller, and in an alloy it also counts how the atoms share the space.", "Our own script averages the atoms' charges, and gives any maximum of the density on a bond between two like atoms of a non-metal or metalloid to those atoms.", "The values leave out spin–orbit coupling.", "The remaining notes are on the crystal's structure and ground state.", "In our tests on oxides, the gap in r²SCAN with a U missed measured ones by 0.5 eV on average, and was about as often too wide as too narrow.", "r²SCAN+U can choose the wrong magnetic order, or give one to a crystal that really has none."], "structure": {"cell": {"a": 11.774, "b": 6.432, "c": 5.103, "beta": 109.74}, "sites": [["Sr", "4i", 0.2796, 0, 0.8483], ["Mn", "2a", 0, 0, 0], ["Sn", "4h", 0, 0.2589, 0.5], ["O", "4i", 0.094, 0, 0.3918], ["O", "4i", 0.3873, 0, 0.5127], ["O", "8j", 0.0976, 0.2068, 0.9085]], "relaxed_in": "r²SCAN+U (U = 1.7 eV on Mn)", "starting_structure": "a calculated one from the Open Quantum Materials Database"}, "values": {"mean_charges_e": {"Sr": 1.65, "Mn": 2.02, "Sn": 2.5, "O": -1.29}, "charges_of_unlike_sites_e": {"O1": -1.27, "O2": -1.35, "O3": -1.27}, "mean_basin_volumes_Å3": {"Sr": 17.7, "Mn": 6.7, "Sn": 10.4, "O": 14.9}}, "ground_state": {"method": "r²SCAN+U", "program": "our DFT code", "energy_above_hull_meV_per_atom": 26, "magnetic_order": "antiferromagnetic"}, "run_times": {"this_property": ["Our DFT code, r²SCAN+U single point with Bader charges (26 atoms, 112 k-points, spin-polarised): 49 s on 16 vCPUs (AMD EPYC)."]}}